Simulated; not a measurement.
{"formula": "MnPd", "space_group": "P4/mmm", "property": "surface energy and work function", "of": {"face": "(1 0 1)", "termination": "MnPd, with MnPd at 2.24 Å beneath it as cut"}, "method": {"name": "r²SCAN on a slab", "program": "dft", "known_error": "In our r²SCAN tests on four faces of Fe and Ni, work functions were 0.25 to 1.0 eV too low, and Fe's mean surface energy matched measurement; other magnets' are untested."}, "notes": ["The slab was started in the crystal's magnetic order, and no other was tried at the face.", "The surface stress is rough: in our test on one face of a metal, it went from 0.8 to 1.9 N/m with the mesh and the thickness.", "The moments are sizes, for each element's outermost atoms, however deep those lie. Each is within a sphere whose radius is about 0.4 of its atom's shortest bond, so a change in that bond at the face changes the value by that alone.", "The cut breaks 30.5 Mn–Pd (2.71 Å), 7.6 Mn–Mn (2.85 Å) and 7.6 Pd–Pd (2.85 Å) bonds per nm², for the two new faces together.", "The slab is bare and stoichiometric. A learned potential (PET-OMat) chose its cut and starting positions, from which r²SCAN relaxed it. A reconstruction may have been missed, and no other thickness was tried.", "The remaining notes are on the crystal's structure and ground state.", "r²SCAN can give a metal moments that are too large, or that the real one lacks, and can choose the wrong order.", "r²SCAN's large moments on Mn made several metals' volumes over 5% too large in our tests."], "values": {"surface_energy_J_per_m2": 1.58, "work_function_eV": 4.67, "tensile_surface_stress_averaged_over_directions_N_per_m": 1.3, "outer_atoms_move_out_from_slab_middle_A": {"Mn": 0.03, "Pd": -0.06}, "moment_within_spheres_of_topmost_atoms_μB": {"Mn": 4.27}, "their_moment_within_spheres_in_the_crystal_μB": {"Mn": 4.12}}, "structure": {"cell": {"a": 2.847, "c": 3.626}, "sites": [["Mn", "1a", 0, 0, 0], ["Pd", "1d", 0.5, 0.5, 0.5]], "relaxed_in": "r²SCAN", "starting_structure": "a measured one from the Crystallography Open Database", "slab": {"atoms": 20, "thickness_A": 11.2, "surface_cell": {"a": 5.42, "b": 5.42, "gamma": 63.4}}}, "ground_state": {"method": "r²SCAN", "program": "dft", "energy_above_hull_meV_per_atom": 0, "magnetic_order": "antiferromagnetic"}, "run_times": {"this_property": ["The learned potential PET-OMat, first guess at the structure, which DFT may not use (4 atoms): 8 s on 4 vCPUs (AMD EPYC).", "The learned potential PET-OMat, screening and relaxations of candidate slabs, 3 runs (at most 96 atoms): from 24 s (1 face) to 1.8 min (12 faces) on 16 vCPUs (AMD EPYC), summing to 2.6 min.", "r²SCAN relaxation in a fixed cell, 5 runs (spin-polarised, cell with vacuum): from 98 s (16 atoms, 81 k-points, 3 steps) to 20 min (32 atoms, 40 k-points, 4 steps) on 16 vCPUs (AMD EPYC), summing to 32 min.", "r²SCAN single point, 7 runs (spin-polarised): from 45 s (8 atoms, 1,800 k-points) to 8.5 min (32 atoms, 75 k-points, cell with vacuum) on 16 vCPUs (AMD EPYC), summing to 22 min.", "r²SCAN single point, 3 runs (4 atoms, spin-polarised): from 31 s (3,528 k-points) to 82 s (3,450 k-points) on 4 vCPUs (AMD EPYC), summing to 3.1 min.", "Together these used 15 vCPU-hours.", "These runs were for 5 cuts of its faces together."]}}